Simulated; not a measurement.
{"formula": "Cu4Ti7S16", "space_group": "R3m", "property": "electronic permittivity and Born charges", "method": {"name": "HSE06 perturbation theory, with the ions held, on the structure from r²SCAN", "program": "dft", "known_error": "In our tests of HSE06 on 19 crystals without moments, the electronic permittivity was typically 2% from the measured one, and at worst 35% too low."}, "notes": ["HSE06, or a U, can also open a gap in a crystal that is really a metal, and an insulator's response then doesn't apply to it.", "The structure's stability wasn't tested in HSE06.", "The remaining notes are on the crystal's structure and ground state.", "r²SCAN puts Cu's and Ag's filled d levels too high, so such a compound's gap is typically 0.6 to 1.1 eV too narrow, and can close."], "caution": "Some of these results are doubtful; see the notes after them.", "values": {"electronic_permittivity": null, "refractive_index": null, "principal_refractive_indices": null, "birefringence": null, "reflectance_below_the_gap": null, "electronic_polarisability_Å3_per_formula_unit": null, "electronic_permittivity_tensor": null, "born_charges_e": null}, "structure": {"cell": {"a": 7.036, "c": 34.608}, "sites": [["Cu", "3a", 0, 0, 0], ["Cu", "3a", 0, 0, 0.1221], ["Cu", "3a", 0, 0, 0.3108], ["Cu", "3a", 0, 0, 0.6218], ["Ti", "3a", 0, 0, 0.8157], ["Ti", "9b", 0.1627, 0.8373, 0.3939], ["Ti", "9b", 0.1677, 0.8323, 0.8944], ["S", "3a", 0, 0, 0.1875], ["S", "3a", 0, 0, 0.4337], ["S", "3a", 0, 0, 0.6879], ["S", "3a", 0, 0, 0.9342], ["S", "9b", 0.1574, 0.8426, 0.7689], ["S", "9b", 0.16, 0.84, 0.2667], ["S", "9b", 0.1726, 0.8274, 0.5203], ["S", "9b", 0.1727, 0.8273, 0.0215]], "relaxed_in": "r²SCAN", "starting_structure": "a guess, made by putting other elements into another crystal's structure, and relaxing or resizing it with learned potentials"}, "ground_state": {"method": "r²SCAN", "program": "dft", "energy_above_hull_meV_per_atom": 0, "magnetic_order": "none"}, "notes_on_the_results": {"notes": ["The numbers that follow are only as calculated, and are too unsure to count as results. The response to a field didn't converge with the k-points of our usual mesh, and no finer one was run.", "Electronic permittivity ε∞, with the ions held: 13.25 in the plane of a and b and 13.39 along c, with a mean of 13.30. Well below the gap and above the vibrations, the mean gives a refractive index of 3.647, and the birefringence is 0.020, with the higher index for a field along c.", "Born charges in e, as means over directions, with their range over an element's sites: Cu +0.81 to +1.03, Ti +5.49 to +6.16, S −3.14 to −2.51.", "The crystal has no gap in r²SCAN, and a separate run found one of 0.40 eV in HSE06.", "Where the gap without exact exchange is narrow or closed, as it is here, HSE06's electronic permittivity can be far off."]}, "run_times": {"this_property": ["HSE06 single point (27 atoms, 25 k-points): 31 s on 16 vCPUs (AMD EPYC).", "HSE06 DFPT permittivity and Born charges with their ground state (27 atoms, 25 k-points): 19 min on 32 vCPUs (AMD EPYC).", "Together these used 10 vCPU-hours."]}}